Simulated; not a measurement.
{"formula": "Y3CoAlS7", "space_group": "P6_3", "property": "spontaneous polarisation and its reversal", "method": {"name": "r²SCAN, by the Berry phase along a path from a relaxed non-polar structure, at 0 K", "program": "The DFT code, with our own scripts for that structure, the path, the branch and the barrier", "known_error": "The error of these figures isn't known, since our tests against measurement counted no such run."}, "notes": ["Of five far references that were found, DFT was given only the two that a learned potential, PET-OMat, chose after relaxing each itself. No value here is the potential's.", "References were sought only in the cell of the crystal's magnetic order. An antipolar order that needs a larger cell wasn't tried, and could lie far lower, even below the crystal.", "The search can miss a real ferroelectric, as in our tests it did NaNO₂, which reverses by turning its groups.", "The remaining notes are on the crystal's structure and ground state.", "r²SCAN can choose the wrong magnetic order, or give one to a crystal that really has none."], "caution": "Some of these results are doubtful; see the notes after them.", "structure": {"cell": {"a": 9.6, "c": 6.146}, "sites": [["Y", "6c", 0.1543, 0.3777, 0], ["Co", "2a", 0, 0, 0.3281], ["Al", "2b", "1/3", "2/3", 0.426], ["S", "2b", "1/3", "2/3", 0.7887], ["S", "6c", 0.0912, 0.5698, 0.2713], ["S", "6c", 0.1019, 0.2351, 0.5929]], "relaxed_in": "r²SCAN", "starting_structure": "a calculated one from the Materials Project"}, "values": {"spontaneous_polarisation_μC_per_cm2": null, "switching_barrier_upper_bound_meV_per_atom": null, "polar_well_depth_upper_bound_meV_per_atom": null, "ideal_switching_field_upper_bound_MV_per_cm": null}, "ground_state": {"method": "r²SCAN", "program": "dft", "energy_above_hull_meV_per_atom": 29, "magnetic_order": "antiferromagnetic", "kind_of_order_is_decided_in_this_method": false}, "notes_on_the_results": {"notes": ["This run failed a check, so its figures are only in these notes, as calculated, and aren't given as values. The route that was found is so long and so high that it says little of the crystal's own polarisation.", "The polarisation came out as 37.4 μC/cm², along −c. The polarisation is the change from the reference, a non-polar structure halfway to the reversed crystal, on the one branch that the Berry phase follows over 11 points of a path from there to the crystal, which are interpolated and not relaxed. It is the charge that this route carries, and one that moves other atoms, or turns whole molecules, can give another size or the opposite sign.", "Relaxed with its symmetry held, the reference has space group P-1, and came out 207 meV per atom above the crystal.", "With its own axes and origin, it has a = 6.372 Å, b = 9.249 Å, c = 9.422 Å, alpha = 62.03°, beta = 88.27° and gamma = 84.51°, with Y at 2i (0.1795, 0.795, 0.7971), Y at 2i (0.3008, 0.818, 0.3982), Y at 2i (0.3046, 0.3664, 0.814), Co at 1a (0, 0, 0), Co at 1d (0.5, 0, 0), Al at 2i (0.2476, 0.4424, 0.2212), S at 1b (0, 0, 0.5), S at 1c (0, 0.5, 0), S at 1e (0.5, 0.5, 0), S at 1h (0.5, 0.5, 0.5), S at 2i (0.039, 0.608, 0.621), S at 2i (0.214, 0.1077, 0.1139), S at 2i (0.2556, 0.7312, 0.1398), S at 2i (0.2853, 0.0987, 0.7689) and S at 2i (0.464, 0.2081, 0.3621).", "From the reference to the crystal, the crystal's sites move along the polarisation by Y +0.33, Co −0.15, Al +0.79, S1 +0.11, S2 +0.20 and S3 −0.24 Å, measured from the mean of the S atoms. The largest shift in any direction is 1.49 Å, of Al.", "Barrier to reversal: 207 meV per atom, since the reference is the top of the path. Another route could be easier.", "Ideal switching field: 110 MV/cm, from the path's steepest slope of the energy against the polarisation, with the whole crystal turning over at once. Real crystals switch at far lower fields, by moving the walls between domains, if they don't break down first.", "The path has a gap at every point that was calculated, and the reference's is 0.45 eV.", "Another reference, in space group P2_1/m, lies 277 meV per atom above the crystal. It gives no polarisation, since it came out with no gap, or one under 0.15 eV, which in a magnet may be a failing of the calculation.", "The search found only far references, which take a large shear, or a shift of over 1.2 Å for some atom or 0.56 Å as a root mean square. A real crystal may well not switch by so long a route.", "The remaining notes are on the crystal's structure and ground state.", "In its magnetic order, a distortion shifts atoms by up to 0.02 Å, which is averaged out in the structure that is given.", "Without a U, the gap in r²SCAN of a compound with moments on an open d shell can be several times too narrow."]}, "run_times": {"this_property": ["The learned potential PET-OMat, screening of polarisation-switching paths (48 atoms, 5 paths): 78 s on 4 vCPUs (AMD EPYC).", "r²SCAN relaxation, 4 runs (48 atoms, spin-polarised): from 72 s (40 k-points, 5 steps) to 2.2 min (20 k-points, 13 steps) on 16 vCPUs, summing to 6.3 min.", "r²SCAN single point, 2 runs (48 atoms, spin-polarised): 99 s (40 k-points) and 99 s (96 k-points) on 16 vCPUs (Intel Xeon).", "r²SCAN single point with band energies, 3 runs (48 atoms, 40 k-points, spin-polarised): from 1.9 min (bands at 44 k-points) to 4.2 min (bands at 112 k-points) on 16 vCPUs (Intel Xeon), summing to 8.4 min.", "r²SCAN single point with Berry-phase polarisation, 11 runs (48 atoms, 24 k-points, spin-polarised): 63 s to 3.8 min each on 16 vCPUs, summing to 21 min.", "Together these used 11 vCPU-hours."]}}